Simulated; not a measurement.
{"formula": "BaGeTeO6", "space_group": "P-6c2", "property": "dielectric response", "method": {"name": "r²SCAN perturbation theory, at 0 K", "program": "dft", "known_error": "In our tests against measurements, in r²SCAN, electronic permittivities of main-group and closed-shell compounds were typically 4% too high (65 crystals), and static ones under 20 were 4% off (85, mostly measured at room temperature)."}, "notes": ["The indices and the reflectance, at normal incidence, hold well below the gap and above the vibrations, and the polarisability is by Clausius and Mossotti's relation. A single permittivity is a mean over directions, and the single index and the reflectance follow from the mean electronic permittivity. The principal indices are listed lowest first, and the birefringence is their spread.", "Tensors have x along a and y in the plane of a and b, and a Born tensor is that of the atom at its site's listed position, with a row for each direction of the field.", "The listed frequencies are harmonic, at Γ and transverse, with each degenerate set given once. Stability away from Γ wasn't calculated.", "The static permittivity is for a cell that keeps its shape, so it leaves out any part from a piezoelectric strain.", "The values leave out spin–orbit coupling.", "The remaining notes are on the crystal's structure and ground state.", "The gap in r²SCAN is typically 20 to 30% too narrow, by our tests."], "structure": {"cell": {"a": 5.109, "c": 11.666}, "sites": [["Ba", "2b", 0, 0, 0.25], ["Ge", "2c", "1/3", "2/3", 0], ["Te", "2e", "2/3", "1/3", 0], ["O", "12l", 0.0039, 0.3885, 0.093]], "relaxed_in": "r²SCAN", "starting_structure": "a calculated one from the Open Quantum Materials Database"}, "values": {"static_permittivity": 9.03, "electronic_permittivity": 3.26, "ionic_permittivity": 5.78, "refractive_index": 1.8, "principal_refractive_indices": [1.731, 1.84, 1.84], "birefringence": 0.109, "reflectance_below_the_gap": 0.082, "electronic_polarisability_Å3_per_formula_unit": 13.5, "static_permittivity_tensor": [[9.7, 0, 0], [0, 9.7, 0], [0, 0, 7.7]], "electronic_permittivity_tensor": [[3.39, 0, 0], [0, 3.39, 0], [0, 0, 3.0]], "born_charges_e": [{"site": "Ba", "mean": 2.82, "tensor": [[2.42, -0.07, 0], [0.07, 2.42, 0], [0, 0, 3.62]]}, {"site": "Ge", "mean": 3.73, "tensor": [[4.41, 0, 0], [0, 4.41, 0], [0, 0, 2.38]]}, {"site": "Te", "mean": 4.63, "tensor": [[5.24, 0, 0], [0, 5.24, 0], [0, 0, 3.41]]}, {"site": "O", "mean": -1.86, "tensor": [[-2.23, -0.35, -0.21], [-0.31, -1.79, 0.32], [-0.27, 0.36, -1.57]]}], "infrared_active_frequencies_cm-1": [85, 104, 127, 180, 220, 285, 321, 349, 448, 524, 569, 590, 659, 704], "permittivity_that_each_adds": [0.01, 1.31, 1.17, 0.0, 0.0, 0.03, 1.49, 0.05, 0.3, 1.0, 0.21, 0.01, 0.15, 0.04], "other_optical_frequencies_cm-1": [55, 101, 157, 181, 216, 288, 294, 302, 316, 347, 445, 520, 589, 602, 656, 657, 703, 712, 713, 734], "highest_polar_longitudinal_frequency_cm-1": 734}, "ground_state": {"method": "r²SCAN", "program": "dft", "energy_above_hull_meV_per_atom": 0, "magnetic_order": "none"}, "notes_on_the_results": {"notes": ["Of the 5.78 that the ions add to the mean permittivity, 1.49 comes from the vibration at 321 cm⁻¹ (kinetic energy 81% O and 13% Ge), 1.31 from that at 104 cm⁻¹ (68% Ba, 14% Te and 11% O) and 1.17 from that at 127 cm⁻¹ (62% Ba and 24% O). The polar vibrations' mean frequency, weighted by what each adds and taken over inverse squares, is 164 cm⁻¹.", "The lowest optical vibration's kinetic energy is 43% Te, 33% O and 24% Ge, and the highest one's 77% O and 16% Te."]}, "run_times": {"this_property": ["r²SCAN DFPT Γ-point phonons, permittivity and Born charges with their ground state (18 atoms, 50 k-points, 72-point k-mesh for the field's response in a reduced basis): 4.2 min on 16 vCPUs (Intel Xeon)."]}}